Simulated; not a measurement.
{"compound": "Zr(C5Me5)(iPr-famd)Cl2", "formula": "C17H30Cl2N2Zr", "g_per_mol": 424.6, "ligands_with_charges_guessed_from_their_bond_lengths": {"C5Me5": "Cc1c(C)c(C)[c-](C)c1C, bound by 5 C", "iPr-famd": "CC(C)N=C[N-]C(C)C, bound by 2 N", "Cl": "[Cl-], bound by 1 Cl"}, "crystal": "The start is a measured structure (at 203 K, 2004, doi:10.1021/om049835z; COD 4063032). Some of its sites were disordered, and only one of each was kept. As it's used here, it's in P2_12_12_1 and is made of molecules, with 4 C17H30Cl2N2Zr in a primitive cell.", "method": "Plane-wave PAW DFT in VASP 6.6.1, at 520 eV, without spin–orbit coupling. rev-vdW-DF2 relaxed the crystal, with its cell and in its starting symmetry unless a mode at Γ proved clearly unstable, and the free molecule. r²SCAN-D4, r²SCAN+rVV10 and, in all but the dearest crystals, PBE0-D4 are single points on those structures. The compound is taken to stay this crystal and to evaporate whole: melting, other crystal forms, the loss of a ligand and decomposition weren't calculated, so a value doesn't show that it can be sublimed. Each molecule is in a cube that keeps it over 9 Å from its images, with a dipole correction. The crystal's k-mesh is 2×2×1 for its energies, in a primitive cell of 9.3×14.2×15.1 Å, and repeats over at least 10.5 Å for its relaxation. PBE0's exact exchange is cut off at 7 Å in both phases. No larger or smaller molecule was tried in the vapour. Its vibrations weren't calculated, so it has no vapour pressure, and the crystal's stability is untested.", "known_errors": ["In a check against measurements, rev-vdW-DF2 met our marks for enthalpies and temperatures, but missed our mark for changes between like compounds. They're mostly halides, carbonyls, cyclopentadienyls and β-diketonates, with no amide or alkoxide. Some vibrations, single points and gases' shapes were redone after its first scores.", "On 69 measured crystals the enthalpy's mean error was 13% in rev-vdW-DF2, 13% in r²SCAN-D4, 19% in r²SCAN+rVV10 and 11% in PBE0-D4, with biases of +8%, +3%, +17% and +3%. Part of that is the measurements', as two of one compound differ by 13% on average, in the 39 that have several. In rev-vdW-DF2 the change between 92 like pairs was off by 14 kJ/mol (81% of its mean size), with the right sign in 40 of the 53 changes of 10 kJ/mol or more.", "On 29, the kelvins at which a measured pressure is reached were off by 8%, 12%, 8% and 12%, in that order of methods, and the pressures by a mean 1.0, 1.6, 1.0 and 1.7 powers of ten. For the 16 metal-organics, hypothetical packings included, log10 of the calculated pressure over the measured one averaged +1.2, +1.9, +0.1 and +2.4, and 9 M(acac)3's entropies of sublimation were 12 to 20% too high, which r²SCAN+rVV10's high enthalpies offset.", "Hypothetical packings were off by 24% in 25 enthalpies and 15% in 6 temperatures, in rev-vdW-DF2. The worst temperature, ZrBr4's, was off by -44%.", "A second DFT program, our DFT code, repeated 44 early crystals' static energies on the same structures. It differed by a mean 1.5% in r²SCAN+rVV10, but was always lower in rev-vdW-DF2: by 4 to 7% for compounds with carbon, and by up to 18% for halides.", "In small crystals, 680 eV (six tested) or finer grids (five) moved the static energies by 0.6% at most. Another 3 Å on the least vacuum and the mesh's least repeat (eleven) moved them by up to 0.3%, or 2% in SbI3. A larger cell for the vibrations moved six crystals' entropies by up to 1.6%, and their lowest optical modes by up to 7%, but in 39 whose first cell had forces of over 0.04 eV/Å it moved the entropy by up to 6%, and in 17 of those a low mode by 10 to 58%. ", "For a random 30 early molecules of over 35 atoms, a longer search of the gas's shapes, from another seed, gained at most 0.6 kJ/mol (0.3% of the static energy). "], "spin": {"net_unpaired_electrons": "0", "about": "No other spin of the crystal's own molecule was calculated."}, "sublimation": [{"change": "Zr(C5Me5)(iPr-famd)Cl2, crystal → Zr(C5Me5)(iPr-famd)Cl2, gas", "static_energy_kJ_per_mol": {"rev-vdW-DF2": 133.3, "r²SCAN-D4": 116.7, "r²SCAN+rVV10": 137.6, "PBE0-D4": 113.9, "range": "23.7 kJ/mol, 19% of their mean size"}, "enthalpy_at_298_K_kJ_per_mol_guessed_as_2RT_less": {"rev-vdW-DF2": 128.3, "r²SCAN-D4": 111.8, "r²SCAN+rVV10": 132.6, "PBE0-D4": 108.9, "range": "23.7 kJ/mol, 20% of their mean size"}}], "parts_of_the_first_static_energy_kJ_per_mol": {"parting_the_rigid_molecules_in_rev-vdW-DF2": 138.3, "their_relaxing_in_the_gas_in_rev-vdW-DF2": -5.0, "the_D4_term_of_r²SCAN-D4": 71.3, "the_D4_term_of_PBE0-D4": 112.7}, "in_rev-vdW-DF2": {"mean_bonds_Å": {"measured": {"Zr–Cl": 2.442, "Zr–N": 2.219, "Zr–C": 2.502}, "relaxed_crystal": {"Zr–Cl": 2.451, "Zr–N": 2.23, "Zr–C": 2.511}, "gas": {"Zr–Cl": 2.423, "Zr–N": 2.249, "Zr–C": 2.512}}, "crystal": {"density_g_per_cm3": 1.415, "short_contacts_between_molecules_Å": {"C···H": 2.66, "Cl···H": 2.72, "H···H": 2.15}, "space_group": "P2_12_12_1", "hall_symbol": "P 2ac 2ab", "cell_Å_and_degrees": [9.313, 14.184, 15.092, 90.0, 90.0, 90.0], "fractional_sites": "Zr 0.7272 0.5111 0.6448; Cl 0.9450 0.5029 0.7345; Cl 0.6068 0.3804 0.7220; N 0.5220 0.5888 0.6644; N 0.7303 0.6673 0.6631; C 0.2721 0.6448 0.6456; C 0.3555 0.5793 0.7926; C 0.7717 0.8397 0.6543; C 0.8495 0.7490 0.7893; C 0.9381 0.6323 0.4834; C 0.0360 0.4230 0.5306; C 0.6042 0.6338 0.4554; C 0.7552 0.2935 0.5340; C 0.4847 0.4248 0.4887; C 0.3722 0.5745 0.6917; C 0.8262 0.7447 0.6889; C 0.5922 0.6675 0.6857; C 0.8413 0.5496 0.4971; C 0.8844 0.4560 0.5188; C 0.6894 0.5500 0.4841; C 0.7580 0.3980 0.5196; C 0.6376 0.4563 0.4977; H 0.2964 0.7177 0.6660; H 0.1597 0.6297 0.6633; H 0.2836 0.6402 0.5730; H 0.4296 0.5293 0.8247; H 0.2447 0.5615 0.8120; H 0.3788 0.6511 0.8169; H 0.7539 0.8375 0.5821; H 0.8501 0.8955 0.6692; H 0.6697 0.8592 0.6864; H 0.7496 0.7710 0.8229; H 0.9330 0.8015 0.8046; H 0.8825 0.6799 0.8154; H 0.0393 0.6250 0.5203; H 0.8864 0.6986 0.5038; H 0.9648 0.6392 0.4123; H 0.0402 0.3535 0.5626; H 0.0995 0.4720 0.5714; H 0.0898 0.4166 0.4658; H 0.6430 0.6988 0.4874; H 0.4899 0.6258 0.4715; H 0.6136 0.6432 0.3829; H 0.7842 0.2561 0.4723; H 0.6478 0.2692 0.5539; H 0.8311 0.2710 0.5858; H 0.4093 0.4828 0.5024; H 0.4596 0.3667 0.5344; H 0.4630 0.4001 0.4205; H 0.3439 0.5024 0.6700; H 0.9305 0.7290 0.6574; H 0.5409 0.7268 0.7211"}, "gas": {"Zr(C5Me5)(iPr-famd)Cl2": {"search": "The learned potential OrbMol-v2 relaxed 32 shaken starts, with any groups turned, and no other isomer tried. DFT relaxed the shape that it has in the crystal's start, and the potential's lowest. They ended within 0.3 kJ/mol. One ring was then turned halfway to its next atom and it was relaxed again, which gained under 0.3 kJ/mol, if anything.", "ligand_atoms_at_bonding_distance": "Zr has 5 C and 2 Cl and 2 N", "dipole_D": 4.83, "structure_Å": "Zr 0.503 0.075 0.126; Cl 1.594 2.159 0.704; Cl 1.961 -1.420 1.356; N -1.189 -1.068 1.071; N -1.412 1.119 0.673; C -2.837 -2.853 1.542; C -1.176 -2.135 3.321; C -3.395 2.595 0.550; C -1.690 2.884 2.407; C 2.860 -1.676 -1.894; C -0.049 -2.936 -1.605; C 2.542 1.436 -2.461; C -2.180 -0.603 -2.083; C -0.567 2.121 -2.526; C -1.432 -2.306 1.819; C -1.921 2.467 0.950; C -1.840 0.057 1.347; C 1.567 -0.921 -1.922; C 0.260 -1.488 -1.825; C 1.424 0.481 -2.177; C -0.693 -0.439 -2.021; C 0.028 0.777 -2.237; H -3.612 -2.162 1.912; H -2.981 -3.820 2.047; H -3.000 -2.998 0.463; H -0.164 -1.741 3.494; H -1.267 -3.102 3.840; H -1.906 -1.443 3.773; H -3.544 2.320 -0.506; H -3.744 3.630 0.690; H -4.032 1.939 1.166; H -2.286 2.265 3.097; H -1.987 3.934 2.559; H -0.628 2.782 2.670; H 3.677 -1.073 -1.472; H 3.155 -1.965 -2.919; H 2.783 -2.591 -1.293; H -1.054 -3.074 -1.182; H 0.674 -3.406 -0.921; H -0.012 -3.494 -2.558; H 2.810 1.401 -3.532; H 3.445 1.191 -1.884; H 2.265 2.470 -2.215; H -2.503 -0.824 -3.116; H -2.701 0.309 -1.758; H -2.523 -1.427 -1.442; H 0.025 2.932 -2.075; H -1.594 2.198 -2.142; H -0.606 2.306 -3.614; H -0.694 -3.029 1.434; H -1.326 3.140 0.310; H -2.645 0.112 2.104"}}}, "run_times": ["r²SCAN single point on a molecule, to choose its spin, in VASP (52 atoms): 57 s on 16 vCPUs (AMD EPYC).", "rev-vdW-DF2 relaxation of a crystal and its cell in VASP (208 atoms): 1,850 s on 32 vCPUs (AMD EPYC).", "single points on a crystal, up to r²SCAN+rVV10, in VASP (208 atoms): 527 s on 32 vCPUs (AMD EPYC).", "single points on a crystal, up to PBE0, in VASP (208 atoms): 2,443 s on 32 vCPUs (AMD EPYC).", "rev-vdW-DF2 single point on a molecule in its crystal's shape, in VASP (52 atoms): 112 s on 16 vCPUs (AMD EPYC).", "a search of a molecule's shapes, with the learned potential OrbMol-v2 (52 atoms): 271 s on 8 vCPUs (AMD EPYC).", "rev-vdW-DF2 relaxation of a molecule in VASP, 3 runs (52 atoms): 1,045 to 1,259 s each on 16 vCPUs (AMD EPYC).", "single points on a molecule, up to r²SCAN+rVV10, in VASP (52 atoms): 696 s on 16 vCPUs (AMD EPYC).", "single points on a molecule, up to PBE0, in VASP (52 atoms): 329 s on 16 vCPUs (AMD EPYC)."]}